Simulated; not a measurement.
{"material": "Ta₃B₄ on Ga₂AsP(001)", "family": "metallic compounds on III–V and II–VI semiconductors", "design": {"semiconductor": "Ga2AsP", "face": "(001)", "contact": "Ta3B4"}, "name": "Ta₃B₄ on Ga₂AsP(001)", "semiconductor": "Ga2AsP", "semiconductor_face": "(001)", "contact": "Ta3B4", "contact_structure": "relaxed from COD 1511517", "contact_space_group": "Immm", "spin": "none, so any magnetic order is left out", "terminating_element": null, "segregated_element": null, "method": "Periodic cells of alternating semiconductor and contact, each with two interfaces and its own orientation of the contact, which takes the strain. The learned potential PET-MAD chose each cell's endings and arrangement. Our DFT code then relaxed all but the semiconductor's middle in r²SCAN (PAW, 480 eV). A barrier joins r²SCAN's Fermi level to the bulk's HSE06 band edges through the electrostatic potential in that middle, with spin–orbit coupling in the valence edge. It and the interface energy are means of the cell's two interfaces. The interface energy is against the bulk semiconductor and the strained contact, whose strain energy is the learned potential's, at the chemical potentials given, which are in the middle of any range that is left free, and against the pure element for any added atoms. That with no reservoir has each cell at the potentials that favour it least, of those that the two crystals allow with the difference between the two mixed elements held as given. A relaxation has settled once its forces are under 0.12 eV/Å and the next step promises under 0.03 eV, or once they are under 0.35 eV/Å and two steps have gained under 0.03 eV.", "check_against_measurements": {"summary": "This method failed its comparison with measurements on such contacts. Against 47 published barriers of cleanly laid contacts on III–V crystals, nearly all pure metals and two on an antimony-covered face, it was 0.30 eV off (root mean square), and 0.19 eV too low on average. The difference between two contacts on one crystal was 0.22 eV off, which is worse than the 0.17 eV of predicting none, though the difference between two semiconductors under one metal did beat that. These compounds, the ordered alloys and interface energies are unchecked. So these values are this method's, and aren't known to be a real contact's.", "properties": {}}, "notes": ["with one cell, the barrier is that of the arrangement found, and another search could give a different one", "arsenic's chemical potential is against its layers as r²SCAN relaxed them, which lie much further apart than in grey arsenic", "every interface is clean and at 0 K; the search lets the outer 3 to 4 Å of each crystal mix, which for a reactive metal can take up most or all of the contact, as that may be only 11 Å thick", "the search is short and can miss the lowest arrangement, and the barriers have no image lowering or band bending", "the k-mesh is shifted to leave out the zone's centre, so states at a band's very edge aren't sampled; a negative barrier means that the Fermi level lies in the band, and its size is rough", "VASP supplied the band edges' small steps from the k-mesh to the true extrema, and the spin–orbit shift", "the two mixed elements' chemical potentials differ as the energies of formation of GaAs and GaP do, or as nearly as the contact allows", "Ga₂AsP is an ordered crystal, which stands for the alloy with equal parts"], "caution": "Some of these results are doubtful; see the notes after them.", "electron_barrier_eV": 1.21, "hole_barrier_eV": 0.6, "hse06_band_gap_eV": 1.81, "interface_energy_J_per_m2": 1.59, "interface_energy_with_no_reservoir_J_per_m2": 2.76, "values_are": "means over the cells", "cells_without_a_result": 0, "barrier_standard_error_eV": 0.14, "barrier_standard_error_is": "from the 0.14 eV by which such a contact's cells usually scatter", "chemical_potentials_against_the_elements_eV": {"Ga": -0.44, "As": -0.44, "P": -0.59, "Ta": -0.96, "B": -0.72}, "cells": [{"contact_face": "(001)", "contact_strains_percent": [-0.8, -5.5], "area_angstrom2": 77.2, "formula": "As27B64Ga45P26Ta56", "electron_barrier_eV": 1.21, "hole_barrier_eV": 0.6, "interface_energy_J_per_m2": 1.59, "rough_electron_barriers_at_the_semiconductors_upper_and_lower_faces_from_the_field_in_its_middle_eV": [1.09, 1.32], "k_mesh": [4, 4, 1], "largest_force_eV_per_angstrom": 0.104, "relaxation_settled": true, "thickest_mixed_layer_angstrom": 0.0, "contact_atoms": 120, "contact_atoms_over_3.6_angstrom_from_the_semiconductors": 85, "structure_from_the_learned_potential": {"lattice_angstrom": [[-7.861, 3.931, 0.0], [-3.93, -7.861, 0.0], [0.972, -4.93, 43.112]], "species": ["Ta", "Ta", "Ta", "Ta", "Ta", "Ta", "Ta", "Ta", "B", "B", "B", "B", "B", "B", "B", "B", "B", "B", "B", "B", "B", "B", "B", "B", "Ta", "Ta", "Ta", "Ta", "Ta", "Ta", "Ta", "Ta", "P", "P", "As", "P", "P", "P", "Ga", "Ga", "Ga", "Ga", "Ga", "As", "As", "As", "As", "As", "Ga", "Ga", "Ga", "Ga", "Ga", "P", "P", "P", "P", "P", "Ga", "Ga", "Ga", "Ga", "Ga", "As", "As", "As", "As", "As", "Ga", "Ga", "Ga", "Ga", "Ga", "P", "P", "P", "P", "P", "Ga", "Ga", "Ga", "Ga", "Ga", "As", "As", "As", "As", "As", "Ga", "Ga", "Ga", "Ga", "Ga", "P", "P", "P", "P", "P", "Ga", "Ga", "Ga", "Ga", "Ga", "As", "As", "As", "As", "As", "Ga", "Ga", "Ga", "Ga", "Ga", "P", "P", "P", "P", "P", "Ga", "Ga", "Ga", "Ga", "Ga", "As", "As", "As", "As", "As", "As", "P", "Ta", "Ta", "Ta", "Ta", "Ta", "Ta", "Ta", "Ta", "B", "B", "B", "B", "B", "B", "B", "B", "B", "B", "B", "B", "B", "B", "B", "B", "Ta", "Ta", "Ta", "Ta", "Ta", "Ta", "Ta", "Ta", "Ta", "Ta", "Ta", "Ta", "Ta", "Ta", "Ta", "Ta", "B", "B", "B", "B", "B", "B", "B", "B", "B", "B", "B", "B", "B", "B", "B", "B", "Ta", "Ta", "Ta", "Ta", "Ta", "Ta", "Ta", "Ta", "B", "B", "B", "B", "B", "B", "B", "B", "B", "B", "B", "B", "B", "B", "B", "B", "Ta", "Ta", "Ta", "Ta", "Ta", "Ta", "Ta", "Ta"], "cartesian_positions_angstrom": [[-10.308, -2.443, -16.933], [-5.388, 2.47, -16.931], [-3.427, -3.428, -16.925], [-4.409, -0.475, -16.924], [-1.46, 0.503, -16.919], [-8.334, 1.48, -16.917], [-7.361, -1.454, -16.917], [-6.375, -4.405, -16.917], [-7.357, 3.444, -16.139], [-2.446, -1.463, -16.136], [-8.338, -3.417, -16.136], [-5.388, -2.44, -16.134], [-9.325, -0.49, -16.121], [-4.417, -5.399, -16.116], [-6.369, 0.516, -16.118], [-3.418, 1.495, -16.113], [-9.813, -3.916, -15.255], [-0.96, -0.991, -15.21], [-6.874, -2.911, -15.206], [-5.882, -5.882, -15.189], [-2.96, -4.916, -15.183], [-4.876, 1.012, -15.178], [-7.848, 0.012, -15.166], [-3.917, -1.952, -15.15], [-3.907, -6.908, -14.314], [-1.96, -2.976, -14.312], [-4.9, -3.904, -14.306], [-7.856, -4.857, -14.309], [-2.935, -0.001, -14.305], [-5.872, -0.925, -14.305], [-8.892, -1.955, -14.249], [-6.806, 1.982, -14.249], [-6.794, -2.858, -13.007], [-1.046, -1.044, -13.002], [-5.879, -5.881, -12.773], [-9.817, -3.92, -12.721], [-9.551, -0.45, -12.287], [-6.179, 0.478, -12.283], [-3.973, -0.002, -11.586], [-3.89, -3.934, -11.563], [-7.987, -3.855, -11.071], [-7.713, 3.847, -11.062], [-7.864, 0.001, -10.838], [-3.933, -1.961, -9.971], [-3.901, 1.889, -9.854], [-3.958, -5.829, -9.845], [-7.862, -1.991, -9.538], [-7.859, 1.986, -9.53], [-5.897, -5.899, -8.361], [-5.778, -2.01, -8.328], [-2.086, -1.92, -8.326], [-9.921, -1.957, -8.272], [-5.796, 1.953, -8.274], [-9.825, -3.934, -6.939], [-1.997, -3.901, -6.962], [-5.87, -3.956, -6.964], [-5.864, -0.033, -6.962], [-1.994, 0.023, -6.962], [-7.861, -3.931, -5.61], [-7.861, 0.0, -5.61], [-3.93, -3.931, -5.61], [-3.93, 0.0, -5.61], [0.0, 0.0, -5.61], [-7.861, -1.965, -4.171], [-7.861, 1.965, -4.171], [-3.93, -1.965, -4.171], [-3.93, 1.965, -4.171], [-3.93, -5.896, -4.171], [-9.826, -1.965, -2.731], [-1.965, -1.965, -2.731], [-5.896, -1.965, -2.731], [-5.896, 1.965, -2.731], [-5.896, -5.896, -2.731], [-9.826, -3.931, -1.39], [-1.965, -3.931, -1.39], [-5.896, -3.931, -1.39], [-5.896, 0.0, -1.39], [-1.965, 0.0, -1.39], [-7.861, -3.931, -0.048], [-7.861, 0.0, -0.048], [-3.93, -3.931, -0.048], [-3.93, 0.0, -0.048], [0.0, 0.0, -0.048], [-7.861, -1.965, 1.39], [-7.861, 1.965, 1.39], [-3.93, -1.965, 1.39], [-3.93, 1.965, 1.39], [-3.93, -5.896, 1.39], [-9.826, -1.965, 2.83], [-1.965, -1.965, 2.83], [-5.896, -1.965, 2.83], [-5.896, 1.965, 2.83], [-5.896, -5.896, 2.83], [-9.826, -3.931, 4.172], [-1.965, -3.931, 4.172], [-5.896, -3.931, 4.172], [-5.896, 0.0, 4.172], [-1.965, 0.0, 4.172], [-7.861, -3.931, 5.513], [-7.861, 0.0, 5.513], [-3.93, -3.931, 5.513], [-3.93, 0.0, 5.513], [0.0, 0.0, 5.513], [-7.858, -1.966, 6.939], [-7.856, 1.99, 6.968], [-3.895, -1.934, 6.959], [-3.94, 1.939, 6.968], [-3.969, -5.928, 6.958], [-9.842, -2.036, 8.34], [-5.877, -1.889, 8.349], [-5.898, 1.961, 8.408], [-1.94, -1.875, 8.431], [-5.923, -5.982, 8.43], [-1.988, -3.951, 9.573], [-5.876, -3.912, 9.578], [-9.811, -3.967, 9.79], [-5.91, 0.036, 9.804], [-1.976, 0.002, 9.975], [-3.932, -3.929, 10.87], [-7.973, -0.14, 10.964], [-7.753, -3.798, 10.969], [-11.671, -3.91, 11.353], [-4.069, 0.019, 11.416], [-3.472, -5.669, 12.429], [-4.382, -2.192, 12.431], [-7.858, -1.974, 12.81], [-5.902, 1.974, 12.938], [-6.813, -4.9, 13.018], [-8.901, 0.956, 13.019], [-1.955, -0.009, 13.394], [-5.906, -2.907, 14.538], [-9.806, -1.036, 14.539], [-3.928, 1.021, 14.56], [-7.852, 2.898, 14.575], [-6.906, 0.0, 14.594], [-8.807, -3.941, 14.596], [-4.895, -5.879, 14.6], [-2.957, -1.995, 14.6], [-4.914, -0.963, 15.444], [-10.801, -2.978, 15.447], [-3.926, -3.937, 15.453], [-1.962, -0.006, 15.477], [-5.89, 1.958, 15.516], [-6.868, -4.908, 15.522], [-8.845, 0.966, 15.526], [-7.857, -1.97, 15.531], [-3.438, -0.487, 16.405], [-5.402, -4.41, 16.414], [-4.417, -7.383, 16.41], [-2.451, -3.462, 16.415], [-8.35, -5.407, 16.418], [-7.364, 1.464, 16.421], [-6.384, -1.473, 16.421], [-9.331, -2.468, 16.424], [-4.42, -2.458, 17.204], [-3.434, -5.413, 17.205], [-5.402, 0.488, 17.214], [-10.312, -4.429, 17.215], [-6.383, -6.39, 17.218], [-1.471, -1.48, 17.219], [-7.363, -3.443, 17.23], [-8.35, -0.498, 17.231], [-8.349, -5.409, 19.077], [-4.418, -7.374, 19.068], [-7.366, 1.47, 19.077], [-6.382, -1.477, 19.075], [-3.437, -0.496, 19.067], [-2.457, -3.444, 19.073], [-9.334, -2.462, 19.075], [-5.398, -4.426, 19.073], [-6.383, -6.392, 19.828], [-10.315, -4.426, 19.83], [-5.4, 0.487, 19.829], [-4.417, -2.46, 19.828], [-1.471, -1.478, 19.828], [-8.349, -0.495, 19.832], [-7.366, -3.443, 19.832], [-3.436, -5.409, 19.828], [-3.928, 0.977, 20.796], [-7.858, 2.945, 20.796], [-6.875, -0.004, 20.798], [-5.892, -2.953, 20.797], [-2.946, -1.969, 20.795], [-9.825, -0.987, 20.797], [-8.842, -3.935, 20.799], [-4.91, -5.901, 20.796], [-4.91, -0.987, 21.703], [-8.842, 0.979, 21.702], [-7.859, -1.97, 21.703], [-6.875, -4.918, 21.703], [-3.928, -3.935, 21.703], [-10.807, -2.952, 21.704], [-5.893, 1.962, 21.704], [-1.963, -0.004, 21.701], [-3.928, 0.98, 22.61], [-7.859, 2.946, 22.611], [-6.876, -0.003, 22.611], [-5.893, -2.952, 22.61], [-2.945, -1.968, 22.61], [-9.823, -0.986, 22.612], [-8.841, -3.933, 22.612], [-4.91, -5.9, 22.611], [-5.402, 0.489, 23.578], [-1.471, -1.475, 23.576], [-8.35, -0.494, 23.577], [-7.367, -3.442, 23.579], [-4.419, -2.459, 23.577], [-3.436, -5.407, 23.58], [-10.315, -4.424, 23.58], [-6.383, -6.389, 23.578], [-3.434, -0.494, 24.33], [-7.369, 1.471, 24.332], [-6.385, -1.478, 24.33], [-5.401, -4.426, 24.332], [-2.452, -3.442, 24.332], [-9.332, -2.46, 24.336], [-8.349, -5.407, 24.332], [-4.419, -7.372, 24.336]]}, "structure_relaxed_in_r2scan": {"lattice_angstrom": [[-7.861, 3.931, 0.0], [-3.93, -7.861, 0.0], [0.971, -4.932, 43.223]], "species": ["Ta", "Ta", "Ta", "Ta", "Ta", "Ta", "Ta", "Ta", "B", "B", "B", "B", "B", "B", "B", "B", "B", "B", "B", "B", "B", "B", "B", "B", "Ta", "Ta", "Ta", "Ta", "Ta", "Ta", "Ta", "Ta", "P", "P", "As", "P", "P", "P", "Ga", "Ga", "Ga", "Ga", "Ga", "As", "As", "As", "As", "As", "Ga", "Ga", "Ga", "Ga", "Ga", "P", "P", "P", "P", "P", "Ga", "Ga", "Ga", "Ga", "Ga", "As", "As", "As", "As", "As", "Ga", "Ga", "Ga", "Ga", "Ga", "P", "P", "P", "P", "P", "Ga", "Ga", "Ga", "Ga", "Ga", "As", "As", "As", "As", "As", "Ga", "Ga", "Ga", "Ga", "Ga", "P", "P", "P", "P", "P", "Ga", "Ga", "Ga", "Ga", "Ga", "As", "As", "As", "As", "As", "Ga", "Ga", "Ga", "Ga", "Ga", "P", "P", "P", "P", "P", "Ga", "Ga", "Ga", "Ga", "Ga", "As", "As", "As", "As", "As", "As", "P", "Ta", "Ta", "Ta", "Ta", "Ta", "Ta", "Ta", "Ta", "B", "B", "B", "B", "B", "B", "B", "B", "B", "B", "B", "B", "B", "B", "B", "B", "Ta", "Ta", "Ta", "Ta", "Ta", "Ta", "Ta", "Ta", "Ta", "Ta", "Ta", "Ta", "Ta", "Ta", "Ta", "Ta", "B", "B", "B", "B", "B", "B", "B", "B", "B", "B", "B", "B", "B", "B", "B", "B", "Ta", "Ta", "Ta", "Ta", "Ta", "Ta", "Ta", "Ta", "B", "B", "B", "B", "B", "B", "B", "B", "B", "B", "B", "B", "B", "B", "B", "B", "Ta", "Ta", "Ta", "Ta", "Ta", "Ta", "Ta", "Ta"], "cartesian_positions_angstrom": [[-10.313, -2.442, -16.955], [-5.384, 2.471, -16.955], [-3.428, -3.434, -16.945], [-4.411, -0.466, -16.945], [-1.469, 0.51, -16.959], [-8.336, 1.482, -16.955], [-7.361, -1.453, -16.953], [-6.368, -4.411, -16.956], [-7.36, 3.454, -16.165], [-2.454, -1.454, -16.162], [-8.337, -3.426, -16.159], [-5.384, -2.444, -16.158], [-9.328, -0.494, -16.124], [-4.417, -5.4, -16.125], [-6.371, 0.521, -16.122], [-3.418, 1.499, -16.12], [-9.814, -3.917, -15.273], [-0.965, -0.989, -15.254], [-6.872, -2.91, -15.25], [-5.882, -5.882, -15.208], [-2.961, -4.91, -15.175], [-4.876, 1.009, -15.172], [-7.849, 0.014, -15.178], [-3.917, -1.949, -15.151], [-3.928, -6.918, -14.308], [-1.95, -2.955, -14.34], [-4.931, -3.896, -14.304], [-7.835, -4.845, -14.301], [-2.902, -0.004, -14.303], [-5.886, -0.943, -14.332], [-8.884, -1.967, -14.282], [-6.818, 1.996, -14.284], [-6.799, -2.831, -12.951], [-1.04, -1.072, -12.953], [-5.872, -5.875, -12.684], [-9.814, -3.918, -12.775], [-9.576, -0.46, -12.308], [-6.166, 0.492, -12.301], [-3.961, 0.022, -11.576], [-3.905, -3.956, -11.534], [-7.962, -3.859, -11.05], [-7.744, 3.856, -11.043], [-7.87, 0.005, -10.858], [-3.934, -1.957, -9.972], [-3.906, 1.894, -9.824], [-3.953, -5.834, -9.811], [-7.87, -1.98, -9.528], [-7.853, 1.982, -9.518], [-5.9, -5.898, -8.334], [-5.781, -2.007, -8.319], [-2.086, -1.921, -8.318], [-9.909, -1.944, -8.245], [-5.807, 1.941, -8.248], [-9.825, -3.932, -6.937], [-1.993, -3.89, -6.95], [-5.874, -3.951, -6.957], [-5.867, -0.04, -6.95], [-1.988, 0.021, -6.955], [-7.861, -3.931, -5.61], [-7.861, 0.0, -5.61], [-3.93, -3.931, -5.61], [-3.93, 0.0, -5.61], [0.0, 0.0, -5.61], [-7.861, -1.965, -4.171], [-7.861, 1.965, -4.171], [-3.93, -1.965, -4.171], [-3.93, 1.965, -4.171], [-3.93, -5.896, -4.171], [-9.826, -1.965, -2.731], [-1.965, -1.965, -2.731], [-5.896, -1.965, -2.731], [-5.896, 1.965, -2.731], [-5.896, -5.896, -2.731], [-9.826, -3.931, -1.39], [-1.965, -3.931, -1.39], [-5.896, -3.931, -1.39], [-5.896, 0.0, -1.39], [-1.965, 0.0, -1.39], [-7.861, -3.931, -0.048], [-7.861, 0.0, -0.048], [-3.93, -3.931, -0.048], [-3.93, 0.0, -0.048], [0.0, 0.0, -0.048], [-7.861, -1.965, 1.39], [-7.861, 1.965, 1.39], [-3.93, -1.965, 1.39], [-3.93, 1.965, 1.39], [-3.93, -5.896, 1.39], [-9.826, -1.965, 2.83], [-1.965, -1.965, 2.83], [-5.896, -1.965, 2.83], [-5.896, 1.965, 2.83], [-5.896, -5.896, 2.83], [-9.826, -3.931, 4.172], [-1.965, -3.931, 4.172], [-5.896, -3.931, 4.172], [-5.896, 0.0, 4.172], [-1.965, 0.0, 4.172], [-7.861, -3.931, 5.513], [-7.861, 0.0, 5.513], [-3.93, -3.931, 5.513], [-3.93, 0.0, 5.513], [0.0, 0.0, 5.513], [-7.862, -1.965, 6.933], [-7.861, 1.984, 6.948], [-3.896, -1.942, 6.945], [-3.933, 1.946, 6.948], [-3.966, -5.92, 6.945], [-9.846, -2.027, 8.335], [-5.877, -1.906, 8.334], [-5.898, 1.962, 8.376], [-1.944, -1.878, 8.413], [-5.919, -5.986, 8.413], [-1.992, -3.947, 9.566], [-5.873, -3.916, 9.564], [-9.82, -3.971, 9.751], [-5.904, 0.035, 9.753], [-1.969, -0.001, 9.932], [-3.933, -3.931, 10.888], [-7.948, -0.112, 10.927], [-7.776, -3.821, 10.928], [-11.687, -3.967, 11.328], [-4.044, 0.045, 11.343], [-3.498, -5.715, 12.434], [-4.367, -2.15, 12.436], [-7.867, -1.969, 12.754], [-5.896, 1.961, 12.979], [-6.816, -4.884, 12.984], [-8.898, 0.949, 12.987], [-1.964, -0.005, 13.374], [-5.925, -2.908, 14.535], [-9.799, -1.031, 14.534], [-3.91, 1.01, 14.542], [-7.878, 2.914, 14.548], [-6.917, 0.001, 14.592], [-8.803, -3.939, 14.591], [-4.919, -5.898, 14.606], [-2.943, -1.973, 14.605], [-4.919, -0.958, 15.427], [-10.802, -2.981, 15.428], [-3.93, -3.935, 15.443], [-1.966, -0.004, 15.495], [-5.897, 1.961, 15.507], [-6.869, -4.912, 15.516], [-8.852, 0.973, 15.517], [-7.86, -1.971, 15.518], [-3.447, -0.487, 16.413], [-5.406, -4.418, 16.412], [-4.414, -7.381, 16.413], [-2.454, -3.452, 16.412], [-8.345, -5.414, 16.414], [-7.377, 1.476, 16.415], [-6.388, -1.476, 16.413], [-9.332, -2.464, 16.411], [-4.424, -2.454, 17.203], [-3.436, -5.414, 17.204], [-5.408, 0.492, 17.206], [-10.314, -4.43, 17.208], [-6.39, -6.395, 17.238], [-1.47, -1.475, 17.236], [-7.374, -3.444, 17.243], [-8.347, -0.495, 17.239], [-8.354, -5.409, 19.097], [-4.42, -7.374, 19.092], [-7.368, 1.47, 19.098], [-6.386, -1.476, 19.09], [-3.44, -0.497, 19.092], [-2.459, -3.442, 19.088], [-9.335, -2.462, 19.088], [-5.399, -4.428, 19.085], [-6.385, -6.391, 19.869], [-10.317, -4.424, 19.873], [-5.404, 0.486, 19.872], [-4.422, -2.46, 19.866], [-1.475, -1.477, 19.868], [-8.353, -0.495, 19.865], [-7.368, -3.445, 19.864], [-3.438, -5.41, 19.866], [-3.929, 0.979, 20.825], [-7.862, 2.944, 20.825], [-6.88, -0.002, 20.824], [-5.895, -2.952, 20.819], [-2.948, -1.971, 20.823], [-9.827, -0.987, 20.82], [-8.841, -3.936, 20.824], [-4.913, -5.899, 20.823], [-4.914, -0.986, 21.744], [-8.844, 0.98, 21.745], [-7.861, -1.969, 21.747], [-6.877, -4.919, 21.749], [-3.93, -3.935, 21.75], [-10.807, -2.953, 21.747], [-5.894, 1.961, 21.752], [-1.965, -0.005, 21.745], [-3.928, 0.98, 22.671], [-7.862, 2.946, 22.671], [-6.879, -0.003, 22.669], [-5.896, -2.954, 22.668], [-2.946, -1.968, 22.668], [-9.825, -0.987, 22.668], [-8.842, -3.935, 22.67], [-4.914, -5.901, 22.67], [-5.404, 0.487, 23.621], [-1.473, -1.479, 23.625], [-8.354, -0.494, 23.624], [-7.369, -3.445, 23.625], [-4.422, -2.46, 23.622], [-3.439, -5.41, 23.626], [-10.316, -4.425, 23.626], [-6.385, -6.39, 23.625], [-3.438, -0.495, 24.399], [-7.369, 1.47, 24.403], [-6.388, -1.477, 24.398], [-5.4, -4.426, 24.406], [-2.457, -3.444, 24.403], [-9.334, -2.458, 24.404], [-8.356, -5.408, 24.407], [-4.423, -7.377, 24.405]]}}], "notes_on_the_results": {"notes": ["in cell 1 the two interfaces together are rich in the semiconductor's anions, as the search could choose among a face's endings and add atoms; a real contact with fewer to draw on could have another barrier", "the search could add or remove atoms at the chemical potentials given, as if from a reservoir, and the interface energy includes what that gained; had the two crystals been their only source, with pure elements left over or the alloy's proportions shifted, the same cells would give 2.76 J/m², or less if those elements reacted in turn", "along (001) this ordered alloy is a stack of pure planes, and the search tried only three of each face's four endings, so which parent compound's layer meets the contact, and a surplus of up to a plane, may come from that limit or from only a slight preference"]}, "run_times": ["structure search with the learned potential PET-MAD (218 atoms): 902 s on 16 vCPUs (AMD EPYC).", "r²SCAN relaxation in our DFT code (218 atoms): 411 s on 16 vCPUs (Intel Xeon).", "r²SCAN single point in our DFT code (218 atoms): 530 s on 60 vCPUs (AMD EPYC)."]}